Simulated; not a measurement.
{"formula": "SrBi2Nb2O9", "space_group": "Cmc2_1", "property": "point defect", "of": {"defect": "O vacancy", "site": ["O", "4a", 0, 0.297, 0.4636]}, "method": {"name": "DD-RSH-CAM supercell at one k-point, with the atoms held where r²SCAN left them after a search in PBEsol, and corrected for its size", "program": "VASP 6.6.1, with our DFT code for the band gap and the permittivities, and pydefect 0.10.1 for the correction", "known_error": "Seven anion vacancies' levels were 0.2 eV from measured ones on average."}, "notes": ["Charges from +2 to 0 were calculated, in a supercell of 112 atoms whose images lie 11.2 Å apart. There, at one mean-value k-point, away from Γ, VASP relaxed seven defect structures with PBEsol, and then, with r²SCAN, the best at each charge that the defect held. A relaxation stops, often at its first step in the second functional, once it is predicted to gain under 4 meV more in the first or 8 meV in the second, and that gain is counted. One that runs out of steps may have up to 50 meV left. The size correction (after Kumagai and Oba) uses a static permittivity of 49 to 185 by axis. Of three sites it is on the one that is lowest at a charge of +2, by 0.18 and 0.83 eV in PBEsol. Its other charges were started only there, and on another site its levels may differ. Of the five sites that O has, only three were calculated."], "caution": "Some of these results are doubtful; see the notes after them.", "values": {"stable_charges": null, "transition_levels": null}, "structure": {"cell": {"a": 24.981, "b": 5.573, "c": 5.591}, "sites": [["Sr", "4a", 0, 0.25, 0], ["Bi", "8b", 0.1998, 0.2188, 0.078], ["Nb", "8b", 0.0835, 0.2504, 0.4966], ["O", "4a", 0, 0.297, 0.4636], ["O", "8b", 0.0675, 0.0188, 0.7378], ["O", "8b", 0.0847, 0.4754, 0.1987], ["O", "8b", 0.1567, 0.1833, 0.4613], ["O", "8b", 0.2501, 0.479, 0.2829]], "relaxed_in": "r²SCAN", "starting_structure": "a calculated one from the Materials Project"}, "ground_state": {"method": "r²SCAN", "program": "our DFT code", "energy_above_hull_meV_per_atom": 0, "magnetic_order": "none"}, "notes_on_the_results": {"notes": ["VASP then ran DD-RSH-CAM on four of the defect's structures and on the perfect cell, with the atoms held. Those are the states that were stable in r²SCAN or might become so, and the hybrid hasn't tested any other charge. The valence-band top is the perfect cell's highest level, moved by r²SCAN's step from its k-point to the true top, and the gap of 4.3 eV is DD-RSH-CAM's by our DFT code. These values leave out spin–orbit coupling, which widens the ground state's gap by 0.02 eV. DD-RSH-CAM's share of exact exchange falls from 100% at short range to 18% at long range, which is the inverse of the crystal's electronic permittivity, and is half way between at 0.4 Å. Where a band edge is made of d levels whose shell isn't full, DD-RSH-CAM's gap can be far too wide: by 1 to 3 eV in the monoxides from MnO to NiO (Liu et al., 2020, J. Phys.: Condens. Matter 32, 015502). In our tests it is 0.7 eV too wide in TiO₂, whose shell is empty, and in LiCoO₂, whose cobalt has no moment, it is 6.5 eV where HSE06 gives 4.2.", "Its levels in DD-RSH-CAM aren't settled, since not every run finished soundly.", "Counting from the valence-band top, the study from r²SCAN's energies, in HSE06's gap of 3.6 eV, has (+2/+1) at 3.31 eV; (+1/0) not settled. That puts (+2/+1) 0.33 eV below HSE06's conduction-band bottom.", "These further numbers aren't settled. By DD-RSH-CAM's own states, at +2 and +1, (+2/+1) lies 0.77 eV below the conduction-band bottom.", "The remaining notes are on the crystal's structure and ground state.", "Without spin–orbit coupling, a wide gap in r²SCAN of an oxide of Bi is typically within about 10% of the measured edge of absorption."]}, "run_times": {"this_property": ["Our DFT code, r²SCAN DFPT permittivity and Born charges with their ground state (28 atoms, 48 k-points, further k-points of its own for the field's response): 33 s on 16 vCPUs (AMD EPYC).", "Our DFT code, RPA@r²SCAN dielectric matrix at one q-point with its ground state (28 atoms, 4 k-points, 1,623 empty bands, 150 eV screening cutoff): 99 s on 16 vCPUs (AMD EPYC).", "Our DFT code, DD-RSH-CAM single point (28 atoms, 36 k-points): 2.2 min on 16 vCPUs (AMD EPYC).", "Our DFT code, DD-RSH-CAM's screened stand-in single point with band energies (28 atoms, 36 k-points, bands at 1 k-point): 5.9 min on 16 vCPUs (AMD EPYC).", "Our DFT code, r²SCAN single point (28 atoms, 36 k-points): 16 s on 4 vCPUs (Intel Xeon 6975P-C).", "Our DFT code, HSE06 single point (28 atoms, 36 k-points): 2.2 min on 16 vCPUs (AMD EPYC).", "Our DFT code, HSE06 single point with band energies (28 atoms, 36 k-points, bands at 1 k-point): 3.3 min on 16 vCPUs (AMD EPYC).", "Our DFT code, r²SCAN single point with band energies (28 atoms, 72 k-points, bands at 4 k-points): 15 s on 16 vCPUs (AMD EPYC).", "Our DFT code, r²SCAN DFPT Γ-point phonons, permittivity and Born charges with their ground state (28 atoms, 48 k-points, further k-points of its own for the field's response): 3.0 min on 16 vCPUs (AMD EPYC).", "pydefect, finite-size charge corrections, 13 runs: 2 to 5 s each on 4 vCPUs (AMD EPYC), summing to 42 s.", "Its runs, timed or not, include those on the perfect crystal, and the semilocal search for the defect's structures."]}}